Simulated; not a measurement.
{"formula": "PtOCl3", "space_group": "P2/c", "property": "Bader charges", "method": {"name": "r²SCAN+rVV10, with Bader's analysis of the density", "program": "our DFT code", "known_error": "In our tests on over 100 crystals, our DFT code's and VASP's mean charges of an element differed by 0.01 e in the median, and by about 0.3 e at most, in perchlorates, where our DFT code's match a calculation with all the electrons."}, "notes": ["Sites are numbered by element in the order of the structure's list, and are given only where an element's atoms differ by 0.05 e or more.", "A Bader charge is not an oxidation state: in a salt it's usually smaller, and in an alloy it also counts how the atoms share the space.", "Our own script averages the atoms' charges, and gives any maximum of the density on a bond between two like atoms of a non-metal or metalloid to those atoms.", "The values leave out spin–orbit coupling.", "The remaining notes are on the crystal's structure and ground state.", "In our tests on compounds of Rh, Ir, Pd, Pt or Au with oxygen or a halogen, the gap in r²SCAN+rVV10 was typically 30 to 50% narrower than HSE06's, which may itself be too wide."], "structure": {"cell": {"a": 6.414, "b": 5.94, "c": 12.398, "beta": 91.26}, "sites": [["Pt", "4g", 0.0643, 0.1134, 0.1248], ["O", "4g", 0.0264, 0.3998, 0.3018], ["Cl", "4g", 0.1228, 0.2355, 0.5268], ["Cl", "4g", 0.2353, 0.0243, 0.7826], ["Cl", "4g", 0.3616, 0.2615, 0.057]], "relaxed_in": "r²SCAN+rVV10", "starting_structure": "a calculated one from the Alexandria database"}, "values": {"mean_charges_e": {"Pt": 1.1, "O": -0.27, "Cl": -0.28}, "charges_of_unlike_sites_e": {"Cl1": -0.24, "Cl2": -0.25, "Cl3": -0.34}, "mean_basin_volumes_Å3": {"Pt": 14.5, "O": 13.2, "Cl": 27.1}}, "ground_state": {"method": "r²SCAN+rVV10", "program": "our DFT code", "energy_above_hull_meV_per_atom": 117, "magnetic_order": "none"}, "notes_on_the_results": {"notes": ["The basins leave out 8% of the cell, where the density is under 0.001 electrons per bohr³."]}, "run_times": {"this_property": ["Our DFT code, r²SCAN+rVV10 single point with Bader charges (20 atoms, 100 k-points): 22 s on 16 vCPUs (Intel Xeon)."]}}